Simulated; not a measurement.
{"formula": "Ca4RhSb", "space_group": "C2/c", "property": "Bader charges", "method": {"name": "r²SCAN, with Bader's analysis of the density", "program": "our DFT code", "known_error": "In our tests on over 100 crystals, our DFT code's and VASP's mean charges of an element differed by 0.01 e in the median, and by about 0.3 e at most, in perchlorates, where our DFT code's match a calculation with all the electrons."}, "notes": ["A Bader charge is not an oxidation state: in a salt it's usually smaller, and in an alloy it also counts how the atoms share the space.", "Our own script averages the atoms' charges, and gives any maximum of the density on a bond between two like atoms of a non-metal or metalloid to those atoms.", "The values leave out spin–orbit coupling."], "caution": "Some of these results are doubtful; see the notes after them.", "structure": {"cell": {"a": 9.408, "b": 13.867, "c": 6.427, "beta": 119.88}, "sites": [["Ca", "8f", 0.1154, 0.1706, 0.0815], ["Ca", "8f", 0.2206, 0.4406, 0.3029], ["Rh", "4e", 0, 0.0016, 0.25], ["Sb", "4e", 0, 0.6332, 0.25]], "relaxed_in": "r²SCAN", "starting_structure": "a calculated one from the Alexandria database"}, "values": {"mean_charges_e": null}, "ground_state": {"method": "r²SCAN", "program": "our DFT code", "energy_above_hull_meV_per_atom": 47, "magnetic_order": "ferromagnetic", "kind_of_order_is_decided_in_this_method": false}, "notes_on_the_results": {"notes": ["A run for this analysis departs from the ground state's: a moment differs by 0.22 μB. So one of the two isn't converged, or they are in different states. For that reason its figures, which follow, don't count as the crystal's values.", "Bader charges, in e, as each element's mean: Ca +1.22, Rh −2.57 and Sb −2.29.", "The atoms' regions have mean volumes, in Å³, of: Ca 18.8, Rh 46.6 and Sb 60.0.", "The remaining notes are on the crystal's structure and ground state.", "DFT often gives a metal weak moments that the real one lacks, so this one's may not be real."]}, "run_times": {"this_property": ["Our DFT code, r²SCAN single point with Bader charges, 2 runs (12 atoms, 288 k-points, spin-polarised): 96 s to 1.8 min each on 16 vCPUs (Intel Xeon)."]}}